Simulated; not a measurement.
{"formula": "HfZnIn", "space_group": "P6_3/mmc", "property": "relaxed structure and formation energy", "method": {"name": "r²SCAN", "program": "dft", "known_error": "On alloys and other crystals with few anions or none in our tests, it missed measured formation enthalpies by 0.05 eV per atom and volumes by 1.5% on average. Its competing phases and elements may have used any of our builds. Put on one zero, their energies agreed within 0.13 meV per atom in nine of ten, but about one magnetic run in fifty ended in another state."}, "notes": ["A learned potential took the relaxation's first steps, and DFT finished it. No distortion of lower symmetry was looked for, except any that an order of spins or orbitals brings, so the crystal may be unstable against one.", "The values with spin–orbit coupling rest on a further run, with no atom moved. All the others leave it out.", "The hull is built from a list of measured and predicted phases of these elements, in the same method. Most of those were relaxed by a learned potential and then loosely by DFT, which in a few left the potential's cell as it was.", "In our tests the cohesive energies of 22 transition metals missed by 0.4 eV per atom on average, and a compound carries its elements' errors in proportion.", "The states at the Fermi level are averaged over about 0.1 eV.", "The formation energy is relative to hcp Hf, hcp Zn and tetragonal In."], "values": {"formation_energy_eV_per_atom": -0.22, "energy_above_hull_meV_per_atom": 50, "cohesive_energy_eV_per_atom": 3.63, "band_gap_eV": 0.0, "states_at_fermi_level_per_eV_per_atom": 0.31, "unenhanced_sommerfeld_coefficient_mJ_per_K2_per_mol_of_atoms": 0.73, "density_g_per_cm3": 10.47, "volume_Å3_per_atom": 18.96, "magnetic_order": "none", "formation_energy_with_spin_orbit_eV_per_atom": -0.223, "band_gap_with_spin_orbit_eV": 0.0, "states_at_fermi_level_with_spin_orbit_per_eV_per_atom": 0.31, "dimensions_of_bonding": 3, "is_polar": false, "nearest_neighbours_Å": {"Zn–In": 2.63, "Hf–Zn": 3.07}, "neighbours": {"Hf": "6 Zn at 3.07 Å, 6 In at 3.07 Å and 2 Hf at 3.17 Å", "Zn": "5 In (3 at 2.63 and 2 at 3.17 Å) and 6 Hf at 3.07 Å", "In": "5 Zn (3 at 2.63 and 2 at 3.17 Å) and 6 Hf at 3.07 Å"}, "lowest_mixture_of_other_formulas": [{"formula": "HfZn2", "space_group": "Fd-3m", "share_of_atoms": 0.5, "formation_energy_eV_per_atom": -0.288, "structure_is_from": "the Materials Project"}, {"formula": "Hf2In5", "space_group": "P4/mbm", "share_of_atoms": 0.389, "formation_energy_eV_per_atom": -0.251, "structure_is_from": "the Materials Project"}, {"formula": "HfIn", "space_group": "P4/mmm", "share_of_atoms": 0.111, "formation_energy_eV_per_atom": -0.257, "structure_is_by_analogy": true}], "energy_above_that_mixture_meV_per_atom": 50}, "structure": {"cell": {"a": 4.552, "c": 6.341}, "sites": [["Hf", "2a", 0, 0, 0], ["Zn", "2c", "1/3", "2/3", 0.25], ["In", "2d", "1/3", "2/3", 0.75]], "relaxed_in": "r²SCAN", "before_relaxation": {"source": "a calculated one from the Alexandria database", "space_group": "P6_3/mmc", "cell": {"a": 4.59, "c": 6.387}, "sites": [["Hf", "2a", 0, 0, 0], ["Zn", "2c", "1/3", "2/3", 0.25], ["In", "2d", "1/3", "2/3", 0.75]]}}, "notes_on_the_results": {"notes": ["Another structure of this formula, one built by analogy with a form of HfZnAl, in space group Imma, lies 53 meV per atom above the crystal.", "No lower state came from starting with parallel spins."]}, "run_times": {"relaxation_and_ground_state": ["The learned potential PET-MAD, first guess at the structure, which DFT may not use (6 atoms): 9 s on 4 vCPUs (AMD EPYC).", "r²SCAN single point, 5 runs (6 atoms): from 9 s (384 k-points, light settings) to 17 s (968 k-points) on 4 vCPUs (Intel Xeon), summing to 64 s.", "r²SCAN relaxation (6 atoms, 384 k-points, 5 steps): 18 s on 4 vCPUs (Intel Xeon).", "r²SCAN relaxation (6 atoms, 968 k-points, 4 steps): 9 s on 16 vCPUs (Intel Xeon).", "r²SCAN single point with band energies (6 atoms, 486 k-points, bands at 182 k-points): 19 s on 4 vCPUs (Intel Xeon).", "r²SCAN single point with density of states (6 atoms, 245 k-points, 1,960-point k-mesh for the density of states): 18 s on 4 vCPUs (Intel Xeon).", "r²SCAN+SOC single point with density of states (6 atoms, 245 k-points, 1,960-point k-mesh for the density of states): 10 s on 16 vCPUs (AMD EPYC).", "Together these used 14 vCPU-minutes."]}}